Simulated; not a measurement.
{"material": "amorphous Ta₆₁Si₃₉ oxide", "family": "optical oxide films and glasses", "design": {"base": "Ta", "second": "Si", "second_percent": 39, "third": null, "third_percent": 0, "fourth": null, "fourth_percent": 0}, "nominal_atomic_percent": {"O": 69.74, "Si": 11.8, "Ta": 18.46}, "method": "One cell of this glass, which learned potentials quenched from the melt and DFT then relaxed. One cell's values scatter about the glass's. Springs kept the hot anions from pairing. So fast a quench leaves more disorder than a real glass has, and the composition may really crystallise or unmix. VASP then calculated the cells in r²SCAN+rVV10 at one k-point, without spin. A cell counts as relaxed if no force is over 0.15 eV/Å. A learned potential proposes how the ions follow a strain or a field, and directions in which it slides are pinned. That can leave one cell's modulus a fifth too high. The moduli are Voigt's averages, an upper bound. Neighbours are counted within 1.32 times the cation's usual distance to its three nearest anions, and their means are over the cations. The mean bond length averages each kind of bond's median. The formation energy is from the elements' crystals and molecules, whose runs had their own cutoff and k-meshes, with no correction. The electrons' responses are plain r²SCAN's. The spectrum is of independent electrons on a finer mesh, with the empty bands raised by HSE06's shift. Tauc's line is fitted where α is 30,000 to 200,000 per cm, and no gap is given where it ends well below the cells' lowest transitions. The index is at 633 nm, from ε∞ in a finite field, with that spectrum's dispersion.", "check_against_measurements": {"summary": "Against measurements on dense films and bulk glasses of oxides and oxynitrides, this method's mean error, and its root-mean-square error in a change, were: density 1% low and 5% (45 cases); Young's modulus 18% low and 21% (29 cases); index 1% high and 3% (34 cases); dielectric constant κ 3% low and 37% (76 cases); Tauc gap 13% low and 23% (31 cases, and 1 with no value). Over amorphous materials of all sorts, they were 1% high and 2% for 50 bond lengths, and 1% high and 13% for 53 coordination numbers. No formation energy or thermal conductivity was compared.", "properties": {"density": {"bar": "met", "least_change_taken_as_resolved": "12%"}, "Young's modulus": {"bar": "missed, with an error in a change of 21% (23% among films), against a bar of 11% and 64% for predicting no change", "least_change_taken_as_resolved": "26%"}, "refractive index": {"bar": "missed, with an error in a change of 4.1% among films, against a bar of 3.5% and 19% for predicting no change", "least_change_taken_as_resolved": "7%"}, "dielectric constant κ": {"bar": "missed, with an error in a change of 37% (45% among films), against a bar of 15% and 90% for predicting no change", "least_change_taken_as_resolved": "57%"}, "Tauc gap": {"bar": "missed, with an error in a change of 23%, against a bar of 9% and 39% for predicting no change", "least_change_taken_as_resolved": "26%"}, "mean bond length": {"bar": "missed, with an error in a change of 2.7% among films, against a bar of 2% and 22% for predicting no change", "least_change_taken_as_resolved": "4%"}, "mean coordination number": {"bar": "missed, with an error in a change of 13% (15% among films), against a bar of 10% and 69% for predicting no change", "least_change_taken_as_resolved": "17%"}}}, "atoms_in_the_cell": {"O": 67, "Si": 11, "Ta": 18}, "density_g_per_cm3": 5.493, "youngs_modulus_gpa": 72.6, "mean_coordination": 4.828, "mean_bond_length_angstrom": 1.827, "formation_energy_ev_per_atom": -2.995, "static_dielectric_constant": 9.732, "refractive_index": 1.842, "tauc_gap_ev": 4.99, "bulk_modulus_gpa": 52.028, "shear_modulus_gpa": 28.641, "electronic_dielectric_constant": 3.288, "hse06_gap_between_levels_at_gamma_ev": 5.054, "failures": [], "structure_from_the_learned_potential": {"cubic_cell_side_angstrom": 11.224, "positions_angstrom": {"O": [[7.818, 0.496, 2.783], [0.852, 2.038, 5.681], [2.97, 0.561, 10.949], [7.94, 4.059, 6.92], [6.498, 5.428, 5.216], [2.606, 0.266, 3.067], [5.122, 0.238, 8.42], [9.668, 8.612, 8.244], [9.57, 8.157, 2.702], [0.644, 4.113, 0.623], [11.088, 5.674, 9.935], [0.036, 6.864, 4.524], [5.274, 0.797, 1.514], [4.437, 9.416, 6.716], [9.023, 2.877, 1.658], [7.003, 2.832, 4.817], [2.405, 4.963, 10.052], [8.307, 7.36, 4.925], [5.293, 9.179, 0.325], [2.704, 2.668, 1.324], [1.772, 8.024, 9.31], [1.407, 3.98, 3.105], [5.696, 0.154, 4.607], [6.935, 7.626, 10.175], [8.797, 6.238, 8.886], [4.517, 8.22, 9.309], [1.515, 4.349, 7.127], [3.953, 3.65, 7.588], [7.209, 4.917, 1.908], [9.744, 5.456, 2.196], [10.289, 8.454, 0.217], [1.95, 8.322, 6.372], [8.826, 11.085, 5.391], [1.648, 9.614, 1.01], [3.957, 4.806, 2.739], [11.207, 10.874, 6.858], [4.957, 6.44, 0.08], [3.497, 6.575, 7.566], [5.702, 9.548, 2.851], [6.798, 0.145, 10.732], [5.18, 3.637, 0.742], [0.381, 10.158, 9.89], [9.7, 3.748, 8.853], [8.802, 4.794, 11.069], [4.52, 2.182, 9.889], [11.012, 0.316, 3.851], [9.569, 2.016, 6.924], [8.938, 4.848, 4.588], [7.581, 2.18, 8.749], [3.479, 8.314, 3.804], [9.345, 2.034, 4.222], [1.027, 9.18, 3.656], [2.726, 10.327, 8.474], [9.113, 0.121, 9.024], [3.576, 1.057, 6.342], [2.043, 1.898, 8.336], [2.468, 5.953, 4.538], [10.175, 10.68, 1.677], [7.97, 9.487, 1.079], [1.362, 6.776, 0.482], [6.894, 7.221, 7.133], [5.765, 7.996, 4.964], [7.23, 9.691, 8.423], [3.187, 3.467, 4.937], [0.287, 1.766, 1.861], [6.817, 0.651, 6.711], [5.499, 6.973, 2.611]], "Si": [[9.497, 9.178, 1.461], [8.712, 4.48, 1.415], [1.223, 3.104, 1.75], [6.854, 6.98, 5.525], [8.677, 2.989, 7.874], [2.769, 4.547, 3.812], [5.068, 8.219, 3.529], [7.631, 4.255, 5.344], [1.095, 5.367, 10.936], [5.387, 7.86, 10.608], [9.589, 5.112, 9.7]], "Ta": [[2.426, 2.653, 6.48], [5.024, 11.135, 6.392], [1.127, 10.731, 2.596], [7.866, 7.879, 8.557], [0.911, 8.523, 10.962], [1.836, 7.748, 4.638], [9.627, 1.287, 2.527], [4.242, 1.997, 0.504], [5.377, 5.341, 1.593], [10.48, 0.947, 5.64], [7.084, 0.335, 8.937], [7.419, 0.958, 4.762], [3.297, 0.795, 9.154], [9.612, 6.533, 3.789], [2.877, 4.972, 8.199], [3.152, 8.519, 8.004], [10.461, 10.264, 8.477], [6.33, 10.42, 1.302]]}}, "structure_relaxed_by_dft": {"cubic_cell_side_angstrom": 11.192, "positions_angstrom": {"O": [[7.793, 0.451, 2.745], [0.83, 2.055, 5.65], [2.948, 0.575, 10.921], [7.894, 4.058, 6.901], [6.439, 5.41, 5.201], [2.619, 0.288, 3.077], [5.11, 0.22, 8.391], [9.645, 8.595, 8.242], [9.526, 8.136, 2.711], [0.627, 4.086, 0.618], [11.073, 5.679, 9.916], [0.032, 6.839, 4.538], [5.273, 0.818, 1.531], [4.41, 9.377, 6.691], [9.013, 2.862, 1.652], [6.969, 2.817, 4.793], [2.42, 4.928, 10.041], [8.269, 7.329, 4.931], [5.265, 9.17, 0.344], [2.711, 2.68, 1.325], [1.76, 7.973, 9.269], [1.383, 3.96, 3.105], [5.67, 0.138, 4.594], [6.931, 7.63, 10.168], [8.776, 6.215, 8.849], [4.505, 8.203, 9.288], [1.528, 4.368, 7.115], [3.958, 3.628, 7.572], [7.198, 4.888, 1.916], [9.731, 5.447, 2.183], [10.272, 8.387, 0.223], [1.921, 8.316, 6.367], [8.802, 11.016, 5.369], [1.681, 9.58, 1.014], [3.924, 4.787, 2.699], [11.191, 10.837, 6.828], [4.933, 6.435, 0.08], [3.532, 6.564, 7.506], [5.703, 9.526, 2.857], [6.779, 0.144, 10.709], [5.187, 3.641, 0.705], [0.387, 10.128, 9.901], [9.706, 3.743, 8.804], [8.79, 4.765, 11.027], [4.533, 2.162, 9.845], [10.965, 0.316, 3.822], [9.51, 1.999, 6.887], [8.889, 4.82, 4.558], [7.562, 2.194, 8.742], [3.456, 8.325, 3.775], [9.287, 1.997, 4.207], [0.998, 9.176, 3.641], [2.705, 10.295, 8.46], [9.094, 0.13, 8.996], [3.539, 1.06, 6.352], [2.006, 1.914, 8.319], [2.466, 5.954, 4.513], [10.158, 10.631, 1.65], [7.948, 9.437, 1.044], [1.392, 6.741, 0.517], [6.835, 7.181, 7.135], [5.734, 7.989, 4.964], [7.22, 9.675, 8.373], [3.185, 3.461, 4.917], [0.315, 1.72, 1.842], [6.8, 0.675, 6.689], [5.49, 6.955, 2.616]], "Si": [[9.47, 9.132, 1.448], [8.7, 4.462, 1.408], [1.219, 3.085, 1.745], [6.808, 6.959, 5.525], [8.65, 2.995, 7.845], [2.753, 4.541, 3.794], [5.043, 8.206, 3.525], [7.58, 4.242, 5.322], [1.109, 5.345, 10.918], [5.375, 7.859, 10.592], [9.582, 5.1, 9.664]], "Ta": [[2.401, 2.672, 6.465], [4.993, 11.106, 6.378], [1.148, 10.725, 2.563], [7.84, 7.854, 8.535], [0.927, 8.482, 10.938], [1.813, 7.748, 4.622], [9.597, 1.252, 2.503], [4.244, 2.001, 0.502], [5.368, 5.332, 1.586], [10.451, 0.931, 5.622], [7.071, 0.347, 8.91], [7.397, 0.942, 4.766], [3.279, 0.803, 9.12], [9.58, 6.513, 3.787], [2.908, 4.975, 8.188], [3.143, 8.486, 7.968], [10.453, 10.239, 8.466], [6.334, 10.409, 1.322]]}}, "run_times": ["melt and quench on the learned potential PET-MAD-S 1.6 (with VASP's single points, to correct its pressure), 6 runs (96 to 99 atoms): 4,635 to 9,447 s each on 4 vCPUs (AMD EPYC).", "r²SCAN+rVV10 relaxation in VASP, 6 runs (96 to 99 atoms): 277 to 2,237 s each on 16 vCPUs (AMD EPYC, Intel Xeon).", "r²SCAN response to a field in VASP, 4 runs (96 to 99 atoms): 1,302 to 2,199 s each on 16 vCPUs (AMD EPYC, Intel Xeon).", "r²SCAN+rVV10 force constants in VASP, 4 runs (96 to 99 atoms): 519 to 772 s each on 16 vCPUs (AMD EPYC, Intel Xeon).", "r²SCAN+rVV10 elastic constants in VASP, 6 runs (96 to 99 atoms): 860 to 1,251 s each on 16 vCPUs (AMD EPYC, Intel Xeon).", "HSE06 levels in VASP, 4 runs (96 to 99 atoms): 177 to 342 s each on 16 vCPUs (AMD EPYC, Intel Xeon).", "r²SCAN optical spectrum in VASP, 4 runs (96 to 99 atoms): 544 to 957 s each on 16 vCPUs (AMD EPYC, Intel Xeon).", "r²SCAN response to a field in VASP (again, by damped steps, as the Born charges had missed their sum rule), 2 runs (96 to 99 atoms): 2,467 to 2,967 s each on 16 vCPUs (Intel Xeon)."]}